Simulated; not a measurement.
{"formula": "Ba2LaIr", "space_group": "R3m", "property": "optical response and colour of a metal", "method": {"name": "r²SCAN", "program": "dft", "known_error": "In our tests on 21 metals, its reflectance near 633 nm missed the measured one by 4 percentage points in the median, but by 19 to 28 in copper, TiN and AuAl₂, and in an earlier test by 38 in VN."}, "notes": ["The spectrum is that of independent particles, without local fields or spin–orbit coupling. The free electrons' damping isn't calculated, but taken as 0.1 eV. The transitions between bands are smeared by 0.1 eV, and their lifetimes, which would smooth peaks and dips, are left out.", "A reflectance is a flat surface's at normal incidence, and the colour is that of its mirror reflection in daylight. They and ε are means over polarisations. The film is free-standing and has that mean ε, and the sunlight is AM1.5G. The sphere is far smaller than the wavelength, and a value for a range is a mean over photon energy. The dip is the lowest clear local minimum from 390 to 750 nm, and its place is only rough.", "These are the figures of the magnetic order that is given, and can change much with that order. The plasma energy and colour can be far off if the moments are false. r²SCAN misplaces the f levels of La, so the transitions from or to them are unreliable.", "The lowest plasmon is taken as the first energy at which ε₁ rises through zero with an ε₂ under 2, or under 5 if that zero is sharp. The strongest peak of energy loss can lie far higher. Over 8 eV ε₁ often grazes zero, so the plasmon can be many eV wide, and another zero could have counted. Its energy hasn't been tested against measurement.", "The remaining notes are on the crystal's structure and ground state.", "r²SCAN can give a metal moments that are too large, or that the real one lacks, and can choose the wrong order."], "structure": {"cell": {"a": 4.389, "c": 32.425}, "sites": [["Ba", "3a", 0, 0, 0], ["Ba", "3a", 0, 0, 0.2103], ["La", "3a", 0, 0, 0.4298], ["Ir", "3a", 0, 0, 0.7244]], "relaxed_in": "r²SCAN", "starting_structure": "a calculated one from the Alexandria database"}, "values": {"unscreened_plasma_energy_of_free_electrons_eV": 1.78, "least_unscreened_plasma_energy_over_polarisations_eV": 1.67, "polarisation_of_plasmon_and_onset": "along c", "lowest_plasmon_eV": 8.62, "interband_onset_eV": null, "reflectance_percent": {"450 nm": 33, "550 nm": 43, "633 nm": 42, "650 nm": 43}, "permittivity_at_633_nm": {"ε1": 0.94, "ε2": 11}, "dip_in_reflectance": {"wavelength_nm": 430, "reflectance_percent": 33}, "interband_ε2": {"0.5 eV": 41, "0.75 eV": 27, "1 eV": 20, "1.25 eV": 17, "1.5 eV": 14, "2 eV": 11, "3 eV": 8.1, "5 eV": 3.6}, "colour_CIELAB": {"L*": 71, "a*": -2, "b*": 10, "C*": 10}, "sunlight_absorbed_by_an_opaque_piece_percent": 54, "daylight_through_a_10_nm_film_percent": 41, "width_of_hyperbolic_range_eV": 0.0, "absorption_of_a_small_sphere_in_water_um2_per_um3": {"400 to 700 nm": 23, "700 to 1350 nm": 8.8}, "mean_interband_ε2_from_800_to_2500_nm": 22}, "ground_state": {"method": "r²SCAN", "program": "dft", "energy_above_hull_meV_per_atom": 81, "magnetic_order": "ferromagnetic", "kind_of_order_is_decided_in_this_method": false}, "notes_on_the_results": {"notes": ["The free electrons' plasma energy is 1.78 eV (1.7 across c and 2.0 along c). The plasmon is given for light polarised along c, where the crystal conducts best. That polarisation's ε₁ first rises through zero at 0.18 eV, but with an ε₂ of 109 that is too damped to count as a plasmon. The lowest zero that is sharp, or has little loss, is the plasmon at 8.62 eV.", "Up to 8 eV, the mean ε₂ of the transitions between bands has local peaks of 9.4 at 3.3 eV and 2.9 at 6.3 eV. For light polarised along c, the ε₂ of the transitions between bands is already over 1 at 0.3 eV, the lowest energy that is looked at, so no onset is given. A clear window, in which it stays under 1 just above the plasmon, is looked for only where the plasmon lies under 5 eV.", "Between 0.5 and 5 eV, a small sphere of it in water absorbs with its most prominent peak at 2.56 eV, where its cross-section for each volume is 30 μm² per μm³ and ε is −0.64 + 5.6i for the polarisation that absorbs most. By 5 eV that cross-section has risen further, to 124. The sphere's plasmon needs ε₁ near −3.5 and a small ε₂.", "From 0.32 eV to 0.96 eV, ε₁ is negative for one polarisation and positive for another, and that is the widest of several such stretches. But to count as hyperbolic it has to be larger in size than ε₂ in both, and no such range is 0.05 eV wide. Within that stretch it comes nearest at 0.44 eV, where ε is 14 + 42i across c and −24 + 67i along c."]}, "run_times": {"this_property": ["r²SCAN single point with independent-particle optics (4 atoms, 1,250 k-points, 625-point k-mesh for the optics, 100 bands, k·p interpolation between the k-points, spin-polarised): 77 s on 16 vCPUs (Intel Xeon)."]}}